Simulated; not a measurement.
{"formula": "Sc4PtZn3", "space_group": "P4/mmm", "property": "Bader charges", "method": {"name": "r²SCAN, with Bader's analysis of the density", "program": "our DFT code", "known_error": "In our tests on over 100 crystals, our DFT code's and VASP's mean charges of an element differed by 0.01 e in the median, and by about 0.3 e at most, in perchlorates, where our DFT code's match a calculation with all the electrons."}, "notes": ["Sites are numbered by element in the order of the structure's list, and are given only where an element's atoms differ by 0.05 e or more.", "A Bader charge is not an oxidation state: in a salt it's usually smaller, and in an alloy it also counts how the atoms share the space.", "Our own script averages the atoms' charges, and gives any maximum of the density on a bond between two like atoms of a non-metal or metalloid to those atoms.", "Electrons between the atoms, as in an electride, count as an atom's unless the density has a maximum there.", "The values leave out spin–orbit coupling."], "caution": "The crystal's structure or ground state is in some doubt; see the notes after the results.", "values": {"mean_charges_e": {"Sc": 1.51, "Pt": -1.95, "Zn": -1.36}, "charges_of_unlike_sites_e": {"Sc1": 1.57, "Sc2": 1.45, "Zn1": -1.43, "Zn2": -1.33}, "mean_basin_volumes_Å3": {"Sc": 11.7, "Pt": 27.2, "Zn": 24.0}}, "structure": {"cell": {"a": 3.33, "c": 13.161}, "sites": [["Sc", "2g", 0, 0, 0.1202], ["Sc", "2g", 0, 0, 0.3732], ["Pt", "1c", 0.5, 0.5, 0], ["Zn", "1d", 0.5, 0.5, 0.5], ["Zn", "2h", 0.5, 0.5, 0.249]], "relaxed_in": "r²SCAN", "starting_structure": "a guess, made by putting other elements into a known structure and scaling its cell"}, "ground_state": {"method": "r²SCAN", "program": "our DFT code", "energy_above_hull_meV_per_atom": 12, "magnetic_order": "none"}, "notes_on_the_results": {"notes": ["The remaining notes are on the crystal's structure and ground state.", "Another structure of this formula, one from Alexandria in space group Pmmm, lies 10 meV per atom below the crystal."]}, "run_times": {"this_property": ["Our DFT code, r²SCAN single point with Bader charges (8 atoms, 676 k-points): 47 s on 4 vCPUs (Intel Xeon)."]}}